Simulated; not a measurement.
{"formula": "SrRhIrAs2", "space_group": "I-4m2", "property": "orbital make-up of the electronic states", "method": {"name": "r²SCAN, with Löwdin's projections of the states", "program": "our DFT code", "known_error": "In our tests on 61 crystals, our DFT code and VASP agreed within 0.05 eV on a centre and 1 point on a share nine times in ten, but another choice of orbitals often changes a share by 10 to 60% of itself, and typically moves a centre by 0.1 eV, or by 0.3 for an early metal's d and 0.7 for a metal's p."}, "notes": ["Our DFT code projects the states on free atoms' orbitals, made orthogonal by Löwdin's method, and our own script averages over energy, so counts and shares are approximate.", "A shell's centre is the mean energy of the middle 80% of its filled states, over all its element's atoms, and its marks are the means around their 10% and 90% points. Its count includes its share of the bonds, so a formally empty shell has one too.", "Energies are from the Fermi level, and states are counted down to −12 eV, or −17 for As 4s and As 4p. A shell may have gaps between its marks, so its centre is a mean and needn't be a level. Weight in a distant band can pull a mark far out, and the centre too.", "Densities of states are of both spins, and are converged to about 5%, except beside narrow peaks and in dips. Those at the Fermi level are averaged over about 0.1 eV, so beside a steep edge they take in its tail.", "The rest of the states lies in shells that aren't named, such as most elements' outer s, or in no orbital, as between the atoms. Most metals' empty p shells aren't projected on, so their neighbours' counts and shares take in part of that weight.", "The empty d shell of Sr is projected on for the shares, and not for the counts.", "The d shell of Sr is wide enough to take in part of the neighbours' states, so its weight at the Fermi level can be too high.", "These states are calculated without spin–orbit coupling, which would split Ir 5d."], "values": {"filled_shells": {"Rh 4d": {"electrons_per_atom": 8.2, "centre_eV": -3.4, "lower_mark_eV": -5.7, "upper_mark_eV": -1.6}, "Ir 5d": {"electrons_per_atom": 7.9, "centre_eV": -3.66, "lower_mark_eV": -5.9, "upper_mark_eV": -1.6}, "As 4s": {"electrons_per_atom": 1.7, "centre_eV": -12.2, "lower_mark_eV": -13.1, "upper_mark_eV": -6.0}, "As 4p": {"electrons_per_atom": 3.7, "centre_eV": -4.65, "lower_mark_eV": -6.6, "upper_mark_eV": -1.4}}, "states_at_the_fermi_level_per_eV_per_atom": 0.41, "mean_states_per_eV_per_atom_in_ranges_from_the_fermi_level": {"−1.5 to 0 eV": 0.34, "−0.3 to 0 eV": 0.4, "0 to 0.3 eV": 0.48, "0 to 1.5 eV": 0.65}, "shares_at_the_fermi_level_percent": {"As 4p": 28, "Sr 4d": 20, "Ir 5d": 19, "Rh 4d": 18, "As 4s": 4, "the rest": 11}, "states_at_the_fermi_level_per_eV_per_atom_of_its_element": {"Sr 4d": 0.41, "Rh 4d": 0.37, "Ir 5d": 0.39, "As 4s": 0.037, "As 4p": 0.29}}, "structure": {"cell": {"a": 4.042, "c": 12.282}, "sites": [["Sr", "2a", 0, 0, 0], ["Rh", "2c", 0, 0.5, 0.25], ["Ir", "2d", 0, 0.5, 0.75], ["As", "4e", 0, 0, 0.3633]], "relaxed_in": "r²SCAN", "starting_structure": "a calculated one from the Alexandria database"}, "ground_state": {"method": "r²SCAN", "program": "our DFT code", "energy_above_hull_meV_per_atom": 7, "magnetic_order": "none"}, "notes_on_the_results": {"notes": ["Within 1.5 eV of the Fermi level the density of states, per eV and atom and averaged over about 0.1 eV, is highest (1.33) at +0.50 eV. It stays above half of that from +0.28 to +0.83 eV. Within 1.5 eV of the Fermi level it is lowest (0.23) at −0.80 eV."]}, "run_times": {"this_property": ["Our DFT code, r²SCAN single point with density of states, 2 runs (5 atoms, 9×9×9 k-mesh, 17×17×17 k-mesh for the density of states): 59 to 67 s each on 4 vCPUs (AMD EPYC).", "Of these, the runs added for the analysis of the shells (methods run: r²SCAN) used 4.5 vCPU-minutes.", "Of these, the runs added for the analysis of the Fermi level (methods run: r²SCAN) used 3.9 vCPU-minutes.", "A calculation may also rest on runs that weren't added for it."]}}